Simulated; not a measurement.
{"formula": "AcCuOS", "space_group": "P4/nmm", "property": "relaxed structure and formation energy", "method": {"name": "r²SCAN", "program": "dft", "known_error": "On compounds other than oxides and halides in our tests, it missed measured formation enthalpies by 0.06 eV per atom and volumes by 1.6% on average."}, "notes": ["A learned potential took the relaxation's first steps, and DFT finished it. No distortion of lower symmetry was looked for, except any that an order of spins or orbitals brings, so the crystal may be unstable against one.", "The values with spin–orbit coupling rest on a further run, with no atom moved. All the others leave it out.", "The hull is built from a list of measured and predicted phases of these elements, in the same method. Most of those were relaxed by a learned potential and then loosely by DFT, which in a few left the potential's cell as it was.", "In our tests the cohesive energies of 22 transition metals missed by 0.4 eV per atom on average, and a compound carries its elements' errors in proportion.", "Our list of phases has no other structure of this formula, so none was compared.", "Actinium has no stable isotope, so this crystal is radioactive.", "r²SCAN puts Cu's and Ag's filled d levels too high, so such a compound's gap is typically 0.6 to 1.1 eV too narrow, and can close."], "values": {"formation_energy_eV_per_atom": -2.236, "energy_above_hull_meV_per_atom": 0, "cohesive_energy_eV_per_atom": 5.54, "band_gap_eV": 1.96, "gap_is_direct": true, "least_direct_gap_eV": 1.96, "density_g_per_cm3": 7.74, "volume_Å3_per_atom": 18.16, "magnetic_order": "none", "formation_energy_with_spin_orbit_eV_per_atom": -2.233, "band_gap_with_spin_orbit_eV": 1.96, "least_direct_gap_with_spin_orbit_eV": 1.96, "dimensions_of_bonding": 3, "is_polar": false, "nearest_neighbours_Å": {"Cu–S": 2.42, "Ac–O": 2.44}, "neighbours": {"Cu": "4 S at 2.42 Å and 4 Cu at 2.89 Å [CuS₄ tetrahedron, angles 107 to 115°]", "Ac": "4 O at 2.44 Å and 4 S at 3.36 Å", "O": "4 Ac at 2.44 Å", "S": "4 Cu at 2.42 Å and 4 Ac at 3.36 Å"}, "shortest_distances_of_other_pairs_Å": {"Cu–Ac": 3.64, "Ac–Ac": 3.94}, "lowest_mixture_of_other_formulas": [{"formula": "Ac2O2S", "space_group": "P-3m1", "share_of_atoms": 0.625, "formation_energy_eV_per_atom": -3.413, "structure_is_by_analogy": true}, {"formula": "Cu3S2", "space_group": "P-42_1m", "share_of_atoms": 0.312, "formation_energy_eV_per_atom": -0.267, "structure_is_by_analogy": true}, {"formula": "Cu", "share_of_atoms": 0.062}], "energy_above_that_mixture_meV_per_atom": -19}, "structure": {"origin_choice": 2, "cell": {"a": 4.085, "c": 8.706}, "sites": [["Cu", "2a", 0.75, 0.25, 0], ["Ac", "2c", 0.25, 0.25, 0.3462], ["O", "2b", 0.75, 0.25, 0.5], ["S", "2c", 0.25, 0.25, 0.8508]], "relaxed_in": "r²SCAN", "before_relaxation": {"source": "a calculated one from the Alexandria database", "space_group": "P4/nmm", "origin_choice": 2, "cell": {"a": 4.097, "c": 8.705}, "sites": [["Cu", "2a", 0.75, 0.25, 0], ["Ac", "2c", 0.25, 0.25, 0.3462], ["O", "2b", 0.75, 0.25, 0.5], ["S", "2c", 0.25, 0.25, 0.8489]]}}, "notes_on_the_results": {"notes": ["Through its 4 S, Cu shares edges with 4 Cu and 4 Ac, and corners with 4 Cu (Cu–S–Cu 115°) and 8 Ac. Through its 4 O and 4 S, Ac shares faces with 4 Ac, edges with 4 Cu and 4 Ac, and corners with 8 Cu and 4 Ac.", "The formation energy is relative to fcc Cu, fcc Ac, O₂ molecules and orthorhombic S₈.", "The relaxed crystal is itself among the listed phases, one built by analogy with a form of LaCuOS.", "No moments survive from a start with parallel spins.", "The band gap is direct, at Γ."]}, "run_times": {"relaxation_and_ground_state": ["The learned potential PET-MAD, first guess at the structure, which DFT may not use (8 atoms): 10 s on 4 vCPUs (Intel Xeon).", "r²SCAN single point, 3 runs (8 atoms): from 7 s (75 k-points) to 34 s (64 k-points, spin-polarised) on 4 vCPUs (Intel Xeon), summing to 62 s.", "r²SCAN relaxation (8 atoms, 64 k-points, 7 steps): 69 s on 4 vCPUs (Intel Xeon).", "r²SCAN single point with band energies, 2 runs (8 atoms, 64 k-points): 8 s (bands at 3 k-points) and 18 s (bands at 63 k-points) on 4 vCPUs (Intel Xeon).", "r²SCAN+SOC single point with band energies (8 atoms, 75 k-points, bands at 9 k-points): 50 s on 4 vCPUs (Intel Xeon).", "Together these used 14 vCPU-minutes."]}}